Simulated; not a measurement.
{"material": "amorphous SiO₂/largely crystalline HfO₂ with an oxide layer of Pr, at 10.9×10¹⁴ cations/cm²", "family": "thinner and thicker dipole layers between amorphous silica and largely crystalline hafnia", "design": {"dopant": "Pr", "codopant": null, "share": 50, "cations": 12}, "added_cations_1e14_per_cm2": {"Pr": 10.88}, "method": "Learned potentials made this structure. NEP89 quenched the two films, and PET-MAD relaxed them, and then, with every mass set to 25 u, melted the middle of the stack at 5000 K, held it at 3200 K for 4.5 ps, cooled it to 1400 K in 9 ps and then to 100 K, and relaxed it. r²SCAN in our DFT code at 500 eV (PAW, Γ point, dipole correction) then relaxed it for up to 12 steps, towards 0.12 eV/Å. Atoms tagged 0 stayed where the potentials put them, and those tagged 2 moved as one body. The undoped stacks' and crystalline oxides' values were calculated beforehand in our DFT code, with the same PAW files. A threshold shift is the vacuum step of a blank, which is the same stack with a layer of HfO₂, less this stack's. The learned potential is poor for open 4f shells, so it melted La in place of Pr, and only the DFT relaxation tells the two apart. There Pr is trivalent, with its 4f electrons held in the core, so their levels are left out of the gap. The blank's layer has as many cations as this one. What HSE06 adds to the blank is taken from a blank with eight. No cell was tested for whether bonds still join the silica to the hafnia.", "check_against_measurements": "At this dose the method failed its check. With La, Al and Y, mean shifts from the blank were 0.37 V off, where predicting no shift gives 0.29, though the three came out in the measured order. From the stack with no layer, which wasn't the check's zero, they were 0.20 V off. The measured values were interpolated or scaled from other doses, and the other elements and quantities are unchecked at this one. No measured shift was compared for Pr.", "limits": "There is no silicon channel, gate metal or fixed charge, and the layer was put at the interface by hand. The potentials have no explicit long-range electrostatics. PET-MAD's energies favour large dipoles more than r²SCAN's do, so it probably exaggerates differences between layers. The slab's free faces can set its gap. The melt's height is fixed by an assumed volume for each oxide, which the added thickness mostly repeats.", "note": "This is one small glass. Its step scatters from glass to glass by 0.6 to 1.2 V, depending on the layer, so only the mean of many is a prediction. A state's shares are as our DFT code divides it among the atoms, and another division would give other shares.", "caution": "Some of these results are doubtful; see the notes after them.", "zero_of_the_shifts": "The blank only adds HfO₂ to HfO₂, which should shift nothing, yet its vacuum step lies 0.41 ± 0.05 V from that of the stack with no layer, for an unknown cause. So the zero of these shifts is unsure by about that much, and those from the blank were mostly more negative than the measured ones.", "threshold_shift_of_all_cells_V": {"mean": -0.858, "standard_error": 0.08, "cells": 127, "mean_from_the_stack_with_no_layer": -0.445}, "r2SCAN": {"vacuum_step_hafnia_less_silica_eV": 0.123, "slab_gap_eV": 3.552, "highest_filled_state_shares": {"Si": 0.0, "O": 0.95, "Hf": 0.04, "Pr": 0.0}, "lowest_empty_state_shares": {"Si": 0.11, "O": 0.61, "Hf": 0.01, "Pr": 0.27}, "threshold_shift_V": -1.169, "largest_force_left_eV_per_angstrom": 0.087, "dopants": {"Pr": {"effective_coordination_number": 5.27, "oxygen_bond_angstrom": 2.394, "share_of_its_oxygens_on_Si": 0.55, "share_of_its_oxygens_on_Hf": 0.52}}, "Si_O_Si_bridges": 36, "oxygens_on_one_Si": 24, "O_O_bonds": 0}, "structure_from_the_learned_potentials": {"cell_angstrom": [10.5, 10.5, 31.0], "elements": "Si O O Si Si Si Si O O Si Si O Si O O O O O O Si O O Si O O O O Si O Si O Si O O O O O O Si O O O Si O Si O Si Si O Si O Si Si O O Si O O O O O O O Si O Si O O O O O O O O O Hf Hf Hf O O O Hf O Hf O Hf O Hf Hf Hf O O O Hf O O Hf Hf O O Hf Hf O O O Hf O O Hf O O Hf O O O O O Hf Hf O O Hf O O Hf O O Hf Hf O O O O O O O O O O O Hf O O O O O O O Pr Pr O O Pr O Pr O Pr Pr O O O Pr Pr O O O Pr Pr O O O Pr Pr O", "tags": "000110000011010101110110011001011111011101001111100011011110010010101010121212222212222122112112112121211122111211212122112212222111211211211122111111111111111111111111111111", "positions_angstrom": [[0.76, 0.581, 6.032], [4.452, 4.374, 8.198], [8.65, 3.185, 6.921], [4.038, 2.952, 12.062], [6.624, 6.931, 10.77], [4.683, 7.5, 6.732], [5.706, 1.906, 6.125], [0.191, 9.733, 6.739], [2.17, 0.05, 5.38], [8.631, 1.666, 6.332], [2.296, 8.43, 12.023], [6.058, 10.285, 12.822], [9.533, 9.768, 7.882], [4.075, 3.341, 13.609], [4.379, 6.017, 6.119], [0.222, 7.737, 14.429], [1.183, 1.844, 6.958], [9.947, 0.871, 11.596], [5.072, 6.806, 10.319], [0.371, 6.523, 13.413], [5.341, 3.475, 5.86], [0.6, 3.454, 10.949], [8.103, 5.555, 12.943], [3.704, 10.429, 7.635], [3.813, 7.754, 8.088], [5.267, 10.356, 9.962], [4.223, 4.087, 10.887], [9.352, 4.511, 7.525], [2.787, 3.875, 6.221], [3.682, 8.033, 14.837], [4.206, 8.718, 5.741], [5.996, 3.837, 17.344], [10.139, 9.736, 9.418], [0.778, 5.032, 13.863], [0.936, 2.432, 15.352], [7.056, 5.638, 11.684], [7.197, 1.58, 5.582], [5.163, 8.518, 15.323], [4.833, 3.479, 9.48], [7.169, 8.25, 11.45], [8.646, 0.603, 7.575], [6.42, 3.4, 9.603], [1.56, 3.396, 7.169], [2.054, 3.38, 8.714], [3.673, 7.238, 9.639], [2.702, 8.648, 16.0], [1.195, 1.328, 16.546], [1.786, 2.579, 10.193], [2.516, 6.14, 9.602], [7.62, 7.162, 7.88], [9.89, 1.242, 5.339], [4.726, 0.668, 8.665], [5.943, 0.489, 11.371], [2.615, 2.283, 11.624], [8.622, 8.436, 7.877], [0.42, 0.054, 10.607], [7.419, 6.69, 9.379], [4.032, 2.0, 9.423], [5.302, 1.931, 11.852], [9.582, 4.357, 9.121], [0.354, 4.46, 6.89], [1.347, 1.074, 9.772], [4.675, 0.869, 5.405], [4.265, 4.461, 6.574], [1.14, 9.541, 11.689], [3.661, 10.243, 6.01], [3.14, 8.418, 10.652], [8.454, 5.859, 7.296], [0.3, 10.496, 16.3], [5.608, 1.663, 7.742], [7.661, 6.303, 14.27], [6.298, 7.531, 6.993], [5.406, 5.37, 17.662], [6.544, 1.575, 25.659], [2.566, 4.407, 17.548], [5.106, 1.574, 24.133], [0.544, 8.261, 16.435], [10.361, 5.07, 24.129], [6.218, 10.323, 23.846], [8.988, 5.068, 25.597], [3.692, 6.83, 23.653], [10.356, 1.574, 24.13], [4.839, 8.575, 21.95], [5.103, 8.576, 24.139], [3.69, 10.327, 23.65], [7.691, 10.323, 25.231], [8.95, 3.314, 23.645], [3.327, 6.794, 21.555], [7.694, 6.822, 25.231], [7.694, 3.319, 25.229], [6.922, 3.686, 18.664], [9.85, 7.038, 19.799], [3.732, 8.579, 25.611], [3.034, 2.639, 18.393], [7.039, 3.939, 21.157], [8.944, 6.824, 23.646], [3.547, 10.49, 21.435], [8.773, 10.262, 21.468], [1.292, 8.574, 25.658], [9.687, 5.088, 21.876], [2.441, 6.824, 25.235], [8.79, 3.21, 21.604], [6.227, 3.322, 23.838], [10.139, 1.508, 22.0], [9.536, 6.329, 12.415], [3.218, 3.463, 21.63], [0.977, 3.322, 23.838], [6.549, 5.07, 25.658], [0.822, 1.613, 20.271], [1.848, 3.412, 19.989], [2.346, 8.764, 21.337], [2.443, 3.322, 25.232], [4.372, 3.493, 19.876], [1.984, 6.632, 19.849], [0.97, 6.824, 23.845], [6.655, 0.486, 16.526], [0.968, 10.325, 23.844], [8.779, 6.922, 21.51], [2.439, 10.325, 25.235], [8.984, 8.574, 25.601], [8.987, 8.376, 16.79], [6.085, 8.494, 20.232], [3.734, 1.574, 25.607], [3.699, 3.32, 23.649], [5.863, 5.083, 20.047], [6.219, 6.825, 23.847], [1.297, 5.071, 25.658], [10.355, 8.575, 24.131], [5.11, 5.071, 24.134], [9.739, 2.968, 19.871], [7.2, 6.595, 20.218], [10.112, 8.524, 21.943], [8.94, 10.325, 23.644], [4.814, 5.154, 21.908], [4.804, 1.582, 21.95], [6.544, 8.573, 25.661], [2.213, 1.593, 21.838], [5.883, 8.328, 18.071], [1.292, 1.577, 25.659], [7.672, 1.426, 21.659], [0.816, 8.417, 20.068], [4.885, 2.608, 17.435], [3.738, 5.073, 25.603], [8.984, 1.569, 25.604], [10.264, 10.312, 19.933], [2.74, 0.897, 19.544], [7.472, 0.768, 10.936], [4.882, 10.142, 19.846], [6.875, 7.094, 16.319], [8.258, 2.923, 10.577], [0.843, 2.018, 17.996], [7.562, 10.105, 19.674], [6.416, 1.864, 14.61], [8.459, 3.952, 12.913], [0.362, 4.989, 19.03], [1.47, 7.008, 12.227], [8.643, 10.441, 17.622], [2.613, 4.349, 15.184], [8.476, 1.206, 14.003], [4.603, 6.849, 19.936], [7.56, 8.617, 21.712], [4.61, 10.116, 17.252], [8.327, 9.717, 12.686], [2.832, 1.269, 16.666], [6.696, 3.78, 15.905], [0.926, 6.405, 17.009], [10.299, 2.534, 13.379], [3.242, 6.74, 17.883], [1.413, 8.762, 18.232], [3.187, 8.61, 13.355], [3.585, 6.423, 15.028], [0.541, 5.676, 10.275], [6.177, 1.735, 20.049], [2.27, 5.14, 21.988]]}, "structure_after_r2SCAN": {"cell_angstrom": [10.5, 10.5, 31.0], "elements": "Si O O Si Si Si Si O O Si Si O Si O O O O O O Si O O Si O O O O Si O Si O Si O O O O O O Si O O O Si O Si O Si Si O Si O Si Si O O Si O O O O O O O Si O Si O O O O O O O O O Hf Hf Hf O O O Hf O Hf O Hf O Hf Hf Hf O O O Hf O O Hf Hf O O Hf Hf O O O Hf O O Hf O O Hf O O O O O Hf Hf O O Hf O O Hf O O Hf Hf O O O O O O O O O O O Hf O O O O O O O Pr Pr O O Pr O Pr O Pr Pr O O O Pr Pr O O O Pr Pr O O O Pr Pr O", "tags": "000110000011010101110110011001011111011101001111100011011110010010101010121212222212222122112112112121211122111211212122112212222111211211211122111111111111111111111111111111", "positions_angstrom": [[0.76, 0.581, 6.032], [4.452, 4.374, 8.198], [8.65, 3.185, 6.921], [4.228, 2.891, 12.013], [6.602, 7.011, 10.773], [4.683, 7.5, 6.732], [5.706, 1.906, 6.125], [0.191, 9.733, 6.739], [2.17, 0.05, 5.38], [8.631, 1.666, 6.332], [2.251, 8.397, 11.899], [6.159, 10.312, 12.801], [9.533, 9.768, 7.882], [4.321, 3.24, 13.562], [4.379, 6.017, 6.119], [0.179, 7.735, 14.143], [1.183, 1.844, 6.958], [10.002, 0.898, 11.486], [5.022, 6.99, 10.433], [0.366, 6.465, 13.207], [5.341, 3.475, 5.86], [0.764, 3.205, 10.905], [8.169, 5.52, 12.734], [3.704, 10.429, 7.635], [3.813, 7.754, 8.088], [5.279, 10.36, 9.942], [4.326, 4.071, 10.876], [9.352, 4.511, 7.525], [2.787, 3.875, 6.221], [3.739, 7.926, 14.589], [4.206, 8.718, 5.741], [5.948, 3.902, 16.913], [10.16, 9.759, 9.384], [0.795, 4.973, 13.655], [1.096, 2.362, 15.043], [6.964, 5.696, 11.666], [7.197, 1.58, 5.582], [5.232, 8.378, 15.042], [4.905, 3.493, 9.45], [7.266, 8.296, 11.397], [8.646, 0.603, 7.575], [6.477, 3.374, 9.489], [1.56, 3.396, 7.169], [2.054, 3.38, 8.714], [3.656, 7.261, 9.625], [2.77, 8.523, 15.769], [1.241, 1.214, 16.212], [2.036, 2.414, 10.146], [2.644, 6.049, 9.541], [7.62, 7.162, 7.88], [9.89, 1.242, 5.339], [4.726, 0.668, 8.665], [6.068, 0.426, 11.319], [2.814, 2.186, 11.635], [8.622, 8.436, 7.877], [0.484, 0.022, 10.565], [7.292, 6.69, 9.343], [3.99, 2.026, 9.396], [5.523, 1.94, 11.714], [9.582, 4.357, 9.121], [0.354, 4.46, 6.89], [1.572, 0.902, 9.767], [4.675, 0.869, 5.405], [4.265, 4.461, 6.574], [1.04, 9.482, 11.711], [3.661, 10.243, 6.01], [2.964, 8.484, 10.465], [8.454, 5.859, 7.296], [0.316, 10.422, 15.915], [5.608, 1.663, 7.742], [7.94, 6.243, 14.116], [6.298, 7.531, 6.993], [5.409, 5.421, 17.31], [6.506, 1.515, 25.253], [2.475, 4.398, 17.248], [5.067, 1.514, 23.727], [0.495, 8.208, 16.157], [10.323, 5.009, 23.723], [6.18, 10.262, 23.44], [8.95, 5.008, 25.191], [3.654, 6.769, 23.248], [10.318, 1.513, 23.724], [4.804, 8.51, 21.553], [5.065, 8.515, 23.733], [3.652, 10.267, 23.245], [7.653, 10.262, 24.825], [8.912, 3.253, 23.24], [3.27, 6.722, 21.176], [7.656, 6.761, 24.825], [7.656, 3.258, 24.823], [6.773, 3.56, 18.261], [9.791, 6.992, 19.398], [3.694, 8.519, 25.205], [3.021, 2.597, 18.02], [7.009, 3.85, 20.734], [8.906, 6.763, 23.24], [3.503, 10.448, 21.034], [8.736, 10.211, 21.068], [1.254, 8.514, 25.252], [9.663, 5.028, 21.453], [2.403, 6.763, 24.83], [8.764, 3.156, 21.199], [6.189, 3.262, 23.432], [10.106, 1.458, 21.588], [9.603, 6.231, 12.129], [3.186, 3.378, 21.238], [0.939, 3.261, 23.432], [6.511, 5.009, 25.253], [0.782, 1.553, 19.871], [1.819, 3.342, 19.61], [2.313, 8.716, 20.956], [2.405, 3.261, 24.826], [4.348, 3.372, 19.45], [1.91, 6.568, 19.514], [0.932, 6.763, 23.439], [6.591, 0.57, 16.387], [0.93, 10.264, 23.439], [8.74, 6.859, 21.105], [2.401, 10.264, 24.829], [8.946, 8.513, 25.195], [8.948, 8.391, 16.473], [6.038, 8.421, 19.863], [3.696, 1.514, 25.201], [3.661, 3.26, 23.244], [5.811, 5.003, 19.666], [6.181, 6.764, 23.441], [1.259, 5.011, 25.252], [10.317, 8.514, 23.725], [5.072, 5.011, 23.728], [9.694, 2.903, 19.448], [7.138, 6.511, 19.86], [10.076, 8.469, 21.543], [8.902, 10.264, 23.238], [4.772, 5.061, 21.5], [4.76, 1.531, 21.547], [6.506, 8.512, 25.255], [2.162, 1.52, 21.46], [5.823, 8.221, 17.775], [1.253, 1.517, 25.254], [7.649, 1.373, 21.309], [0.776, 8.35, 19.71], [4.701, 2.845, 16.724], [3.699, 5.012, 25.197], [8.946, 1.508, 25.198], [10.228, 10.254, 19.511], [2.728, 0.86, 19.173], [7.578, 0.639, 10.814], [4.856, 10.098, 19.448], [6.906, 7.012, 16.056], [8.329, 2.806, 10.455], [0.819, 1.926, 17.623], [7.539, 10.099, 19.292], [6.415, 1.891, 14.475], [8.494, 3.911, 12.591], [0.363, 4.946, 18.679], [1.517, 6.933, 12.075], [8.673, 10.489, 17.295], [2.69, 4.24, 14.944], [8.551, 1.216, 13.934], [4.537, 6.768, 19.568], [7.534, 8.561, 21.303], [4.597, 9.993, 16.958], [8.485, 9.749, 12.64], [2.857, 1.099, 16.385], [6.82, 3.918, 15.571], [0.818, 6.36, 16.709], [10.32, 2.547, 13.224], [3.197, 6.703, 17.544], [1.435, 8.717, 17.898], [3.24, 8.574, 13.15], [3.586, 6.324, 14.742], [0.748, 5.386, 10.31], [6.174, 1.654, 19.682], [2.24, 5.055, 21.609]]}, "notes_on_the_results": {"known_limit": "Where our DFT code holds a lanthanide's 4f shell in the core, it uses pslibrary's PAW files with an added f projector. That projector was set by agreement with VASP, so a repeat in VASP isn't wholly independent. "}, "run_times": ["melt and quench of 2 cells with the learned potential PET-MAD, 64 runs (174 atoms): 2,315 to 6,805 s each on 4 vCPUs (AMD EPYC, Intel Xeon).", "r²SCAN relaxation in our DFT code, 128 runs (174 atoms): 188 to 1,014 s each on 16 vCPUs (AMD EPYC, Intel Xeon).", "HSE06 single point in our DFT code, 4 runs (174 atoms): 614 to 946 s each on 16 vCPUs (AMD EPYC, Intel Xeon)."]}